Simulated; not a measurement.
{"series": "added O (1/8 for each (1×1) cell), on bare B2 (110) faces of the class: metal", "what_changes": "the material, and with it the slab's cell and thickness", "about": "These values are gathered from the members' own records, and the series may have further members that aren't given here. A pair of members is compared in the methods that have both. The methods disagree on it if two put it in opposite orders, each by more than any stated margin, and it's otherwise too close to tell if one is within that margin. Signs are counted likewise. A percentage is null where the mean size is within the margin. Agreement between methods doesn't show that they're right.", "quantities": [{"quantity": "the mean energy of 1/2 O₂(g) → O(surface), in eV", "methods_and_checks": ["r²SCAN+rVV10, on the lowest structures that a search on learned potentials and DFT's relaxations found. A mean or a change counts from the starting surface. RPBE and rev-vdW-DF2 are single points on the r²SCAN+rVV10 structures and lattice, and of those only rev-vdW-DF2 has dispersion. The cell keeps the untreated lattice, so a modified layer can be strained. Energies have no zero-point, thermal or spin–orbit terms, and none is a barrier. Against measurements, r²SCAN+rVV10 overbound atoms on metals by a mean 12% of their bonds (28% for halogens), where RPBE erred by 5%, and its shifts of levels were off by 38%. Both missed our marks."], "members": [{"member": "bare NiAl(110), at 1.1 per nm²", "note": "The added atoms lie on the surface, and break none of its back bonds.", "r²SCAN+rVV10": -3.28, "RPBE": -2.67, "rev-vdW-DF2": -3.18}, {"member": "bare RuAl(110), at 1.0 per nm²", "note": "The added atoms lie on the surface, and break none of its back bonds. Its own record lists a doubt.", "r²SCAN+rVV10": -3.27, "RPBE": -2.59, "rev-vdW-DF2": -3.15}], "agreement": {"margin": 0.03, "all methods": {"on_each_member's_sign": {"agree": 2, "disagree": 0}, "on_each_pair's_order": {"agree": 0, "disagree": 0, "too_close_to_tell": 1}}, "RPBE against r²SCAN+rVV10": {"on_each_member's_sign": {"agree": 2, "disagree": 0}, "on_each_pair's_order": {"agree": 0, "disagree": 0, "too_close_to_tell": 1}, "mean_difference": 0.645, "mean_absolute_difference_as_percent_of_the_mean_size": 19.7, "mean_absolute_difference_in_changes_between_members_as_percent_of_their_mean_size": null}, "rev-vdW-DF2 against r²SCAN+rVV10": {"on_each_member's_sign": {"agree": 2, "disagree": 0}, "on_each_pair's_order": {"agree": 0, "disagree": 0, "too_close_to_tell": 1}, "mean_difference": 0.11, "mean_absolute_difference_as_percent_of_the_mean_size": 3.4, "mean_absolute_difference_in_changes_between_members_as_percent_of_their_mean_size": null}}}, {"quantity": "the change of the work function, in eV", "methods_and_checks": ["r²SCAN+rVV10, on the lowest structures that a search on learned potentials and DFT's relaxations found. A mean or a change counts from the starting surface. RPBE and rev-vdW-DF2 are single points on the r²SCAN+rVV10 structures and lattice, and of those only rev-vdW-DF2 has dispersion. The cell keeps the untreated lattice, so a modified layer can be strained. Energies have no zero-point, thermal or spin–orbit terms, and none is a barrier. Against measurements, r²SCAN+rVV10 overbound atoms on metals by a mean 12% of their bonds (28% for halogens), where RPBE erred by 5%, and its shifts of levels were off by 38%. Both missed our marks."], "members": [{"member": "bare NiAl(110), at 1.1 per nm²", "r²SCAN+rVV10": 0.05, "RPBE": 0.06, "rev-vdW-DF2": 0.07}, {"member": "bare RuAl(110), at 1.0 per nm²", "note": "Its own record lists a doubt.", "r²SCAN+rVV10": 0.12, "RPBE": 0.12, "rev-vdW-DF2": 0.13}], "agreement": {"margin": 0.03, "all methods": {"on_each_member's_sign": {"agree": 2, "disagree": 0}, "on_each_pair's_order": {"agree": 1, "disagree": 0}}, "RPBE against r²SCAN+rVV10": {"on_each_member's_sign": {"agree": 2, "disagree": 0}, "on_each_pair's_order": {"agree": 1, "disagree": 0}, "mean_difference": 0.005, "mean_absolute_difference_as_percent_of_the_mean_size": 5.9, "mean_absolute_difference_in_changes_between_members_as_percent_of_their_mean_size": 14.3}, "rev-vdW-DF2 against r²SCAN+rVV10": {"on_each_member's_sign": {"agree": 2, "disagree": 0}, "on_each_pair's_order": {"agree": 1, "disagree": 0}, "mean_difference": 0.015, "mean_absolute_difference_as_percent_of_the_mean_size": 17.6, "mean_absolute_difference_in_changes_between_members_as_percent_of_their_mean_size": 14.3}}}]}